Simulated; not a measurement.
{"formula": "Co7Ni", "space_group": "Fm-3m", "property": "magnetic moments under pressure", "method": {"name": "r²SCAN, from cells of slightly less and more volume with the shape and atoms relaxed, at 0 K", "program": "dft", "known_error": "In our tests of r²SCAN on three strongly magnetic metals, the net moment's fall with pressure was within 12% of the measured one in two of them, but three times too small in YFe₂, and in 29 crystals whose d ln m/d ln V was 1 or more, another meta-GGA found no magnetic order in half, and typically differed by a factor of two in the rest."}, "notes": ["The remaining notes are on the crystal's structure and ground state.", "r²SCAN puts the magnetic metals Cr, Fe and Co too low in energy beside many of their compounds, so one that has been made can seem unstable, most of all where that element is among its competing phases.", "r²SCAN can give a metal moments that are too large, or that the real one lacks, and can choose the wrong order."], "structure": {"cell": {"a": 7.009}, "sites": [["Co", "4a", 0, 0, 0], ["Co", "24d", 0, 0.25, 0.25], ["Ni", "4b", 0.5, 0.5, 0.5]], "relaxed_in": "r²SCAN", "starting_structure": "a calculated one from the Alexandria database"}, "values": {"log_moment_slope_with_log_volume": 0.38, "hydrostatic_bulk_modulus_GPa": 215}, "ground_state": {"method": "r²SCAN", "program": "dft", "energy_above_hull_meV_per_atom": 17, "magnetic_order": "ferromagnetic"}, "notes_on_the_results": {"notes": ["With 2% less and more volume (steps of 0.02 in ln V), and the shape and atoms relaxed, in the same magnetic order, the pressure changes by +4.50 and −4.11 GPa, which is a bulk modulus of 215 GPa.", "The integral of the spin density's size, which is 1.96 μB per atom, changes by −0.80% when squeezed and by +0.72% when stretched, so d ln m/d ln V is 0.38. The net moment changes by −0.092 and +0.078 μB per formula unit."]}, "run_times": {"this_property": ["r²SCAN relaxation in a fixed cell, 3 runs (8 atoms, 1,024 k-points, spin-polarised, 1 step): 9 to 10 s each on 16 vCPUs (AMD EPYC), summing to 29 s."]}}